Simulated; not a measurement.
{"formula": "Sr3LaPt2", "space_group": "C2/m", "property": "relaxed structure and formation energy", "method": {"name": "r²SCAN", "program": "our DFT code", "known_error": "On alloys and other crystals with few anions or none in our tests, it missed measured formation enthalpies by 0.05 eV per atom and volumes by 1.5% on average. Its competing phases and elements may have used any of our builds. Put on one zero, their energies agreed within 0.13 meV per atom in nine of ten, but about one magnetic run in fifty ended in another state."}, "notes": ["A learned potential took the relaxation's first steps, and DFT finished it. No distortion of lower symmetry was looked for, except any that an order of spins or orbitals brings, so the crystal may be unstable against one.", "The values with spin–orbit coupling rest on a further run, with no atom moved. All the others leave it out. In our tests on six compounds, our DFT code and VASP differed by 0.01 eV per atom on average in the coupling's effect on the formation energy.", "The hull is built from a list of measured and predicted phases of these elements, in the same method. Most of those were relaxed by a learned potential and then loosely by DFT, which in a few left the potential's cell as it was.", "In our tests the cohesive energies of 22 transition metals missed by 0.4 eV per atom on average, and a compound carries its elements' errors in proportion.", "The states at the Fermi level are averaged over about 0.1 eV.", "A label such as Sr1 counts that element's sites, in the structure's order.", "The formation energy is relative to fcc Sr (ferromagnetic in r²SCAN, unlike the real metal; the moments lower that metal by about 8 meV per Sr atom), double hcp La and fcc Pt.", "Our list of phases has no other structure of this formula, so none was compared."], "values": {"formation_energy_eV_per_atom": -0.776, "energy_above_hull_meV_per_atom": 29, "cohesive_energy_eV_per_atom": 4.22, "band_gap_eV": 0.0, "states_at_fermi_level_per_eV_per_atom": 0.56, "unenhanced_sommerfeld_coefficient_mJ_per_K2_per_mol_of_atoms": 1.31, "density_g_per_cm3": 6.06, "volume_Å3_per_atom": 36.17, "magnetic_order": "none", "formation_energy_with_spin_orbit_eV_per_atom": -0.742, "band_gap_with_spin_orbit_eV": 0.0, "states_at_fermi_level_with_spin_orbit_per_eV_per_atom": 0.56, "dimensions_of_bonding": 3, "is_polar": false, "nearest_neighbours_Å": {"La–Pt": 2.88, "Sr–Pt": 3.1}, "neighbours": {"Sr1": "3 Pt (1 at 3.13 and 2 at 3.14 Å)", "Sr2": "4 Pt (2 at 3.10, 1 at 3.20 and 1 at 3.50 Å), 2 La at 3.72 Å and 2 Sr at 3.87 Å", "Sr3": "3 Pt (1 at 3.11 and 2 at 3.18 Å)", "La": "4 Pt (2 at 2.88, 1 at 2.95 and 1 at 3.00 Å), 1 La at 3.57 Å and 5 Sr (2 at 3.72 and 3 at 3.81 Å)", "Pt1": "2 La at 2.88 Å and 5 Sr at 3.11 to 3.50 Å", "Pt2": "2 La at 2.95 and 3.00 Å and 5 Sr (2 at 3.10, 2 at 3.14 and 1 at 3.20 Å)"}, "lowest_mixture_of_other_formulas": [{"formula": "Sr3Pt", "space_group": "P6_322", "share_of_atoms": 0.667, "formation_energy_eV_per_atom": -0.571, "structure_is_from": "OQMD"}, {"formula": "LaPt", "space_group": "Cmcm", "share_of_atoms": 0.333, "formation_energy_eV_per_atom": -1.273, "structure_is_from": "the Materials Project"}], "energy_above_that_mixture_meV_per_atom": 29}, "structure": {"cell": {"a": 17.546, "b": 4.633, "c": 11.992, "beta": 117.07}, "sites": [["Sr", "4i", 0.0541, 0, 0.2393], ["Sr", "4i", 0.2214, 0, 0.6047], ["Sr", "4i", 0.3365, 0, 0.9844], ["La", "4i", 0.4231, 0, 0.3386], ["Pt", "4i", 0.139, 0, 0.8209], ["Pt", "4i", 0.3892, 0, 0.5626]], "relaxed_in": "r²SCAN", "before_relaxation": {"source": "a calculated one from the Alexandria database", "space_group": "C2/m", "cell": {"a": 17.621, "b": 4.634, "c": 12.033, "beta": 117.09}, "sites": [["Sr", "4i", 0.0541, 0, 0.2379], ["Sr", "4i", 0.2223, 0, 0.6057], ["Sr", "4i", 0.337, 0, 0.9835], ["La", "4i", 0.4233, 0, 0.3382], ["Pt", "4i", 0.139, 0, 0.8223], ["Pt", "4i", 0.3898, 0, 0.5623]]}}, "notes_on_the_results": {"notes": ["The relaxed crystal is itself among the listed phases, one from Alexandria.", "No lower state came from starting with parallel spins."]}, "run_times": {"relaxation_and_ground_state": ["The learned potential PET-MAD, first guess at the structure, which DFT may not use (12 atoms): 10 s on 4 vCPUs (Intel Xeon).", "Our DFT code, r²SCAN single point, 2 runs (12 atoms): 22 s (96 k-points, light settings) and 79 s (24 k-points, spin-polarised) on 4 vCPUs (AMD EPYC).", "Our DFT code, r²SCAN single point, 2 runs (12 atoms, 96 k-points, spin-polarised, light settings): 16 to 19 s each on 16 vCPUs (AMD EPYC).", "Our DFT code, r²SCAN relaxation, 2 runs (12 atoms): 20 s (225 k-points, 2 steps) and 26 s (108 k-points, 6 steps) on 16 vCPUs (AMD EPYC).", "Our DFT code, r²SCAN single point with band energies (12 atoms, 108 k-points, bands at 157 k-points): 23 s on 16 vCPUs (AMD EPYC).", "Our DFT code, r²SCAN single point with density of states (12 atoms, 54 k-points, 432-point k-mesh for the density of states): 21 s on 16 vCPUs (AMD EPYC).", "Our DFT code, r²SCAN+SOC single point with density of states (12 atoms, 54 k-points, 432-point k-mesh for the density of states): 83 s on 16 vCPUs (AMD EPYC).", "Together these used 63 vCPU-minutes."]}}